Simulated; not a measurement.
{"formula": "RbInO", "space_group": "C2/m", "property": "relaxed structure and formation energy", "method": {"name": "r²SCAN+rVV10", "program": "dft"}, "notes": ["A learned potential took the relaxation's first steps, and DFT finished it. No distortion of lower symmetry was looked for, except any that an order of spins or orbitals brings, so the crystal may be unstable against one.", "The hull is built from a list of measured and predicted phases of these elements, in the same method. Most of those were relaxed by a learned potential and then loosely by DFT, which in a few left the potential's cell as it was.", "The formation energy is relative to bcc Rb, fcc In and O₂ molecules.", "Our list of phases has no other structure of this formula, so none was compared.", "The gap of an oxide of Zn, Cd, In or tetravalent Sn in r²SCAN+rVV10 is often half the real one."], "values": {"formation_energy_eV_per_atom": -1.273, "energy_above_hull_meV_per_atom": 19, "cohesive_energy_eV_per_atom": 3.38, "band_gap_eV": 0.85, "gap_is_direct": false, "least_direct_gap_eV": 1.47, "density_g_per_cm3": 4.91, "volume_Å3_per_atom": 24.37, "magnetic_order": "none", "dimensions_of_bonding": 3, "is_polar": false, "nearest_neighbours_Å": {"In–O": 2.21, "Rb–O": 2.87}, "neighbours": {"Rb": "3 O (2 at 2.87 and 1 at 3.01 Å) [RbO₃, with angles of 75 and 94°]", "In": "3 O (1 at 2.21 and 2 at 2.28 Å) [distorted InO₃ trigonal pyramid]", "O": "3 In (1 at 2.21 and 2 at 2.28 Å) and 3 Rb (2 at 2.87 and 1 at 3.01 Å) [OIn₃Rb₃ octahedron, angles 75 to 100°]"}, "shortest_distances_of_other_pairs_Å": {"In–In": 3.31, "Rb–Rb": 3.51, "Rb–In": 3.64}, "lowest_mixture_of_other_formulas": [{"formula": "RbInO2", "space_group": "R-3m", "share_of_atoms": 0.485, "formation_energy_eV_per_atom": -1.812, "structure_is_by_analogy": true}, {"formula": "Rb2In3", "space_group": "I4/mmm", "share_of_atoms": 0.303, "formation_energy_eV_per_atom": -0.262, "structure_is_from": "the Materials Project"}, {"formula": "Rb3InO3", "space_group": "P2_1/c", "share_of_atoms": 0.212, "formation_energy_eV_per_atom": -1.574, "structure_is_from": "the Materials Project"}], "energy_above_that_mixture_meV_per_atom": 19}, "structure": {"cell": {"a": 13.626, "b": 3.505, "c": 6.39, "beta": 106.61}, "sites": [["Rb", "4i", 0.117, 0, 0.339], ["In", "4i", 0.3494, 0, 0.1455], ["O", "4i", 0.249, 0, 0.8063]], "relaxed_in": "r²SCAN+rVV10", "before_relaxation": {"source": "a calculated one, made by putting other elements into a structure from the Materials Project or the Crystallography Open Database and relaxing it with the learned potential PET-OMat", "space_group": "C2/m", "cell": {"a": 13.76, "b": 3.627, "c": 6.55, "beta": 106.35}, "sites": [["Rb", "4i", 0.1174, 0, 0.3375], ["In", "4i", 0.3488, 0, 0.1455], ["O", "4i", 0.2512, 0, 0.8084]]}}, "notes_on_the_results": {"notes": ["Through its 3 O, In shares edges with 2 In, and corners with 2 In (In–O–In 100°). That count leaves out Rb.", "The strongest bonds, judged by their lengths, form a three-dimensional network only if contacts that aren't among the listed neighbours are counted too, of which the shortest is Rb–In at 3.91 Å.", "The relaxed crystal is itself among the listed phases, one built by analogy with a form of RbTlO.", "No moments survive from a start with parallel spins.", "The band gap is indirect, from a point near k = (0, 0.45, 0) to a point near k = (0.75, 0, 0.39). The least direct gap lies at a point near k = (0, 0.47, 0). Here k is in the reciprocal axes of the conventional cell."], "on_the_method": {"known_error": "On compounds with a large volume per atom in our tests, it missed measured formation enthalpies by 0.06 eV per atom and volumes by 1.7% on average. Its competing phases and elements may have used any of our builds. Put on one zero, their energies agreed within 0.13 meV per atom in nine of ten, but about one magnetic run in fifty ended in another state."}}, "run_times": {"relaxation_and_ground_state": ["r²SCAN+rVV10 single point, 2 runs (6 atoms): 10 s (80 k-points, spin-polarised) and 12 s (288 k-points) on 4 vCPUs (Intel Xeon 6975P-C).", "r²SCAN+rVV10 relaxation (6 atoms, 80 k-points, 6 steps): 10 s on 4 vCPUs (Intel Xeon 6975P-C).", "r²SCAN+rVV10 single point with band energies, 3 runs (6 atoms, 160 k-points): from 9 s (bands at 279 k-points) to 11 s (bands at 17 k-points) on 4 vCPUs (Intel Xeon), summing to 30 s.", "Together these used 4.1 vCPU-minutes."]}}